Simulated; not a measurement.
{"formula": "Sr2Cu2S3", "space_group": "C2/m", "property": "surface energy and band edges", "of": {"face": "(3 1 0)", "termination": "Cu, with Sr at 0.74 Å beneath it as cut"}, "method": {"name": "r²SCAN on a slab, with HSE06 for the band edges that are marked so", "program": "dft", "known_error": "In our tests on ten faces, ionisation energies were on average 0.4 eV off in HSE06 and 0.8 in r²SCAN, and up to 1.1 and 1.7 too low (MgO), and seven faces' affinities 0.3 and 0.4 eV off on average, and up to 0.9 and 1.2; the surface energy is untested."}, "notes": ["The cut breaks 7.5 Sr–S (2.92 to 3.05 Å) and 3.8 Cu–S (2.28 Å) bonds per nm², for the two new faces together.", "The slab is bare and stoichiometric. A learned potential (PET-OMat) chose its cut and starting positions, from which r²SCAN relaxed it, with its middle held. A reconstruction may have been missed.", "The remaining notes are on the crystal's structure and ground state.", "r²SCAN puts Cu's and Ag's filled d levels too high, so such a compound's gap is typically 0.6 to 1.1 eV too narrow, and can close."], "caution": "Some of these results are doubtful; see the notes after them.", "values": {"surface_energy_J_per_m2": 0.35, "ionisation_energy_eV": 3.81, "electron_affinity_eV": 2.77, "ionisation_energy_hse06_eV": 4.43, "electron_affinity_hse06_eV": 2.59, "gap_at_face_eV": 1.04, "tensile_surface_stress_averaged_over_directions_N_per_m": 0.1, "outer_atoms_move_out_from_slab_middle_A": {"Cu": -2.26}}, "structure": {"cell": {"a": 13.394, "b": 4.05, "c": 6.019, "beta": 105.86}, "sites": [["Sr", "4i", 0.3439, 0, 0.7997], ["Cu", "4i", 0.0948, 0, 0.7292], ["S", "2a", 0, 0, 0], ["S", "4i", 0.3328, 0, 0.3038]], "relaxed_in": "r²SCAN", "starting_structure": "a calculated one from the Alexandria database", "slab": {"atoms": 42, "thickness_A": 17.7, "surface_cell": {"a": 6.02, "b": 9.04, "gamma": 101.7}}}, "ground_state": {"method": "r²SCAN", "program": "dft", "energy_above_hull_meV_per_atom": 64, "magnetic_order": "none"}, "notes_on_the_results": {"notes": ["Relaxing forms new Cu–S bonds of 2.17 Å in place of severed ones.", "It moves Cu atoms by up to 2.6 Å, so the values are of a face that has rearranged, and may no longer end as it was cut."]}, "run_times": {"this_property": ["The learned potential PET-OMat, first guess at the structure, which DFT may not use (7 atoms): 13 s on 4 vCPUs (AMD EPYC).", "The learned potential PET-OMat, screening and relaxations of candidate slabs, 3 runs (at most 128 atoms): from 22 s (1 face) to 3.5 min (14 faces) on 16 vCPUs, summing to 4.5 min.", "r²SCAN relaxation in a fixed cell, 6 runs (cell with vacuum): from 11 s (21 atoms, 16 k-points, 4 steps) to 22 s (28 atoms, 6 k-points, 5 steps) on 16 vCPUs (AMD EPYC), summing to 92 s.", "r²SCAN single point, 2 runs (12 k-points, cell with vacuum): 11 s (28 atoms) and 15 s (42 atoms) on 16 vCPUs (AMD EPYC).", "r²SCAN single point, 10 runs: from 9 s (7 atoms, 108 k-points) to 73 s (28 atoms, 15 k-points, cell with vacuum) on 4 vCPUs (Intel Xeon), summing to 5.3 min.", "r²SCAN single point with band energies, 3 runs (cell with vacuum): from 23 s to 64 s (both of those: 28 atoms, 15 k-points, bands at 32 k-points) on 16 vCPUs, summing to 2.3 min.", "r²SCAN single point with band energies, 2 runs (7 atoms, bands at 1 k-point): 6 s (48 k-points) and 9 s (135 k-points) on 4 vCPUs (Intel Xeon).", "HSE06 single point with band energies (7 atoms, 135 k-points, bands at 7 k-points): 15 s on 16 vCPUs (AMD EPYC).", "HSE06 single point, 3 runs (cell with vacuum): from 21 s (21 atoms, 9 k-points) to 28 s (28 atoms, 4 k-points) on 16 vCPUs (AMD EPYC), summing to 70 s.", "Together these used 3.1 vCPU-hours.", "These runs were for 3 cuts of its faces together."]}}